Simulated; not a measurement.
{"formula": "AuRhTeO6", "space_group": "P-31c", "property": "relaxed structure and formation energy", "method": {"name": "r²SCAN", "program": "dft", "known_error": "On oxides and halides in our tests, it missed measured formation enthalpies by 0.07 eV per atom and volumes by 1% on average. Its competing phases and elements may have used any of our builds. Put on one zero, their energies agreed within 0.13 meV per atom in nine of ten, but about one magnetic run in fifty ended in another state."}, "notes": ["A learned potential took the relaxation's first steps, and DFT finished it. No distortion of lower symmetry was looked for, except any that an order of spins or orbitals brings, so the crystal may be unstable against one.", "The values with spin–orbit coupling rest on a further run, with no atom moved and the spins started along c. All the others leave it out.", "The hull is built from a list of measured and predicted phases of these elements, in the same method. Most of those were relaxed by a learned potential and then loosely by DFT, which in a few left the potential's cell as it was.", "In our tests the cohesive energies of 22 transition metals missed by 0.4 eV per atom on average, and a compound carries its elements' errors in proportion.", "The formation energy is relative to fcc Au, fcc Rh, trigonal Te and O₂ molecules.", "Our list of phases has no other structure of this formula, so none was compared.", "r²SCAN can choose the wrong magnetic order, or give one to a crystal that really has none."], "caution": "Some of these results are doubtful; see the notes after them.", "values": {"formation_energy_eV_per_atom": -0.654, "energy_above_hull_meV_per_atom": 105, "cohesive_energy_eV_per_atom": 3.78, "band_gap_eV": 0.11, "gap_is_direct": true, "least_direct_gap_eV": 0.11, "density_g_per_cm3": 8.11, "volume_Å3_per_atom": 11.91, "magnetic_order": "antiferromagnetic", "kind_of_order_is_decided_in_this_method": false, "net_moment_μB_per_formula_unit": 0.0, "formation_energy_with_spin_orbit_eV_per_atom": -0.653, "band_gap_with_spin_orbit_eV": 0.12, "dimensions_of_bonding": 3, "is_polar": false, "nearest_neighbours_Å": {"Te–O": 1.95, "Rh–O": 2.0, "Au–O": 2.25}, "neighbours": {"Au": "6 O at 2.25 Å [AuO₆ octahedron, angles 87 to 93°]", "Rh": "6 O at 2.00 Å [RhO₆ octahedron, angles 80 to 94°]", "Te": "6 O at 1.95 Å [TeO₆ octahedron, angles 82 to 93°]", "O": "1 Te at 1.95 Å, 1 Rh at 2.00 Å (Te–O–Rh 99°) and 1 Au at 2.25 Å"}, "shortest_distances_of_other_pairs_Å": {"Au–Rh": 3.78}, "lowest_mixture_of_other_formulas": [{"formula": "TeO3", "space_group": "R-3c", "share_of_atoms": 0.444, "formation_energy_eV_per_atom": -0.932, "structure_is_from": "the Materials Project"}, {"formula": "RhO2", "space_group": "P4_2/mnm", "share_of_atoms": 0.333, "formation_energy_eV_per_atom": -0.956, "structure_is_from": "the Materials Project"}, {"formula": "Au2O3", "space_group": "Fdd2", "share_of_atoms": 0.185, "formation_energy_eV_per_atom": -0.144, "structure_is_from": "the Materials Project"}, {"formula": "Au", "share_of_atoms": 0.037}], "energy_above_that_mixture_meV_per_atom": 105}, "structure": {"cell": {"a": 5.184, "c": 9.21}, "sites": [["Au", "2b", 0, 0, 0], ["Rh", "2c", "1/3", "2/3", 0.25], ["Te", "2d", "2/3", "1/3", 0.25], ["O", "12i", 0.006, 0.3668, 0.633]], "relaxed_in": "r²SCAN", "before_relaxation": {"source": "a calculated one from the Alexandria database", "space_group": "P-31c", "cell": {"a": 5.26, "c": 9.499}, "sites": [["Au", "2b", 0, 0, 0], ["Rh", "2c", "1/3", "2/3", 0.25], ["Te", "2d", "2/3", "1/3", 0.25], ["O", "12i", 0.0021, 0.3696, 0.6338]]}}, "notes_on_the_results": {"notes": ["Through its 6 O, Au shares corners with 6 Rh and 6 Te. Through its 6 O, Rh shares edges with 3 Te, and corners with 6 Au. Through its 6 O, Te shares edges with 3 Rh, and corners with 6 Au.", "The magnetic order is undecided, since the states that were compared may fill their orbitals differently.", "The band gap is direct, at L.", "Spin–orbit coupling changes the gap by at most a third, and on average narrows the direct gaps by under a third of the least one, so the bands are taken not to be inverted by it.", "Without a U, the gap in r²SCAN of a compound with moments on an open d shell can be several times too narrow."]}, "run_times": {"relaxation_and_ground_state": ["The learned potential PET-MAD, first guess at the structure, which DFT may not use (18 atoms): 11 s on 4 vCPUs (AMD EPYC).", "r²SCAN single point, 6 runs (18 atoms): from 9 s (48 k-points, spin-polarised) to 38 s (144 k-points, spin-polarised, light settings) on 4 vCPUs (AMD EPYC), summing to 1.9 min.", "r²SCAN single point, 11 runs (spin-polarised): from 7 s (18 atoms, 75 k-points, light settings) to 29 s (36 atoms, 72 k-points, light settings) on 16 vCPUs (AMD EPYC), summing to 2.7 min.", "r²SCAN relaxation, 2 runs (18 atoms, 196 k-points, spin-polarised, 6 steps): 18 to 19 s each on 16 vCPUs (AMD EPYC).", "r²SCAN single point with band energies, 4 runs (18 atoms, spin-polarised): from 9 s (75 k-points, bands at 15 k-points) to 14 s (196 k-points, bands at 66 k-points) on 16 vCPUs (AMD EPYC), summing to 47 s.", "r²SCAN+SOC single point with band energies, 2 runs (18 atoms, 75 k-points): 15 s (bands at 15 k-points) and 27 s (with a search for the band edges over many further k-points) on 16 vCPUs (AMD EPYC).", "Together these used 85 vCPU-minutes."]}}